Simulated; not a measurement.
{"formula": "Tl3AgMn2Br9", "space_group": "P-3m1", "property": "magnetic ground state among collinear orders", "method": {"name": "r²SCAN+U+rVV10 (U = 1.7 eV on Mn)", "program": "dft", "known_error": "On oxides and halides with a U in our tests, it told rightly whether a magnet has a net moment or is an antiferromagnet in 158 of 184, missed measured ordered moments by 0.3 μB on average, and gave an order to 10 of 11 that really have none. Its competing phases and elements may have used any of our builds. Put on one zero, their energies agreed within 0.13 meV per atom in nine of ten, but about one magnetic run in fifty ended in another state."}, "notes": ["The moments are spins alone, and a site's is that within a sphere whose radius is about 0.4 of its atom's shortest bond.", "A label such as Br2 counts that element's sites, in the structure's order.", "The values with spin–orbit coupling rest on a further run, with no atom moved and the spins started along c. All the others leave it out.", "The polarisation is averaged over about 0.1 eV."], "caution": "Some of these results are doubtful; see the notes after them.", "values": {"magnetic_order": "ferromagnetic", "kind_of_order_is_decided_in_this_method": true, "net_moment_μB_per_formula_unit": 9.0, "magnetisation_T": 0.24, "site_moments_μB": {"Ag": -0.15, "Mn": 4.36, "Br2": -0.03}, "spin_polarisation_at_fermi_level_percent": 100, "whole_band_gap_of_the_insulating_spin_eV": 3.76, "with_spin_orbit": {"sizes_of_spin_moments_μB": {"Ag": 0.15, "Mn": 4.36}, "net_spin_moment_μB_per_formula_unit": 9.01}, "without_it_on_the_same_k_points": {"sizes_of_spin_moments_μB": {"Ag": 0.15, "Mn": 4.36}, "net_spin_moment_μB_per_formula_unit": 9.0}, "list_of_orders": [{"order": "parallel spins", "energy_meV_per_magnetic_atom": 0}, {"order": "spins opposed in all of the Mn–Mn pairs at 5.26 Å and none at 7.47 Å", "energy_meV_per_magnetic_atom": 38}, {"order": "spins opposed in none of the Mn–Mn pairs at 5.26 Å and all at 7.47 Å", "energy_meV_per_magnetic_atom": 62}, {"order": "spins opposed in 1/3 of the Mn–Mn pairs at 5.26 Å and 2/3 at 7.47 Å", "energy_meV_per_magnetic_atom": 72}]}, "structure": {"cell": {"a": 7.451, "c": 9.133}, "sites": [["Tl", "1a", 0, 0, 0], ["Tl", "2d", "1/3", "2/3", 0.3519], ["Ag", "1b", 0, 0, 0.5], ["Mn", "2d", "1/3", "2/3", 0.8343], ["Br", "3e", 0.5, 0, 0], ["Br", "6i", 0.1701, 0.8299, 0.6717]], "relaxed_in": "r²SCAN+U+rVV10 (U = 1.7 eV on Mn)", "starting_structure": "a calculated one from the Alexandria database"}, "ground_state": {"method": "r²SCAN+U+rVV10", "program": "dft", "energy_above_hull_meV_per_atom": 51}, "notes_on_the_results": {"notes": ["By their coarse meshes of k-points, the list's energies can be several meV off.", "The pairs that Br bridges at over 140° are Mn–Br–Mn at 5.26 Å (180°), all parallel; and Ag–Br–Mn at 5.28 Å (180°), all opposed.", "This is the lowest state found from 11 collinear starts. The list's distances and energies, per Mn, are from rougher runs with fewer k-points, on the structure relaxed from parallel spins. With the two compared states relaxed and with the full k-points, the best other state lies 38 meV per Mn higher. The list leaves out further states, from +75 up.", "The electrons with a U may settle in several states, and this is the lowest that a search found in this cell.", "The ground state's Fermi level lies about 0.6 eV below a gap of about 1.8 eV, with 1 hole between them for every 15 atoms. It is a half-metal, with its gap in the minority spin.", "The crystal comes out as a metal with its U, which suits insulators: a U favours moments, and an order of charges or orbitals that would open a gap can be missed."]}}